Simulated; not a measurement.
{"formula": "KTlZrTe3", "space_group": "P2_1/m", "property": "effective masses", "method": {"name": "r²SCAN+rVV10 without spin–orbit coupling or phonons, as the bare bands' conductivity masses, averaged over each edge's carriers at 300 K", "program": "The DFT code and BoltzTraP2 26.3.1", "known_error": "In our tests against HSE06 with spin–orbit coupling, r²SCAN's mean masses were 8% off for the electrons of 12 semiconductors and 13% off for the holes of nine, which were mostly too light."}, "notes": ["A carrier's mass is the harmonic mean over directions.", "The distance to the next band is the least at one k-point, among the states within 0.1 eV of the edge.", "Spin–orbit coupling on its heavy atoms can change the masses markedly.", "Coordinates of k are in the reciprocal axes of the conventional cell."], "caution": "The crystal's structure or ground state is in some doubt; see the notes after the results.", "values": {"electron_mass_mₑ": 0.81, "electron_masses_by_direction_mₑ": {"along b": 0.31, "along a": 2.3, "normal to the ab plane": 11}, "electron_density_of_states_mass_mₑ": 1.9, "effective_density_of_conduction_states_at_300_K_per_cm3": 6.5e+19, "conduction_bottom_at": "Γ", "distance_to_the_next_conduction_band_eV": 0.09, "hole_mass_mₑ": 0.62, "hole_masses_by_direction_mₑ": {"at 3° from a": 0.31, "along b": 0.69, "at 3° from the normal to the ab plane": 7.2}, "hole_density_of_states_mass_mₑ": 1.5, "effective_density_of_valence_states_at_300_K_per_cm3": 4.6e+19, "valence_top_at": "near k = (0.5, 0.08, 0.02)", "distance_to_the_next_valence_band_eV": 0.29}, "structure": {"cell": {"a": 8.459, "b": 4.23, "c": 11.377, "beta": 95.36}, "sites": [["K", "2e", 0.2479, 0.25, 0.482], ["Tl", "2e", 0.936, 0.25, 0.8554], ["Zr", "2e", 0.5946, 0.25, 0.1706], ["Te", "2e", 0.3069, 0.25, 0.9871], ["Te", "2e", 0.5631, 0.25, 0.7051], ["Te", "2e", 0.8872, 0.25, 0.3063]], "relaxed_in": "r²SCAN+rVV10", "starting_structure": "a calculated one from the Open Quantum Materials Database"}, "ground_state": {"method": "r²SCAN+rVV10", "program": "dft", "energy_above_hull_meV_per_atom": 0, "magnetic_order": "none"}, "notes_on_the_results": {"notes": ["The remaining notes are on the crystal's structure and ground state.", "In r²SCAN+rVV10, a gap as narrow as this crystal's is often half the real one, or less."]}, "run_times": {"this_property": ["r²SCAN+rVV10 single point with band energies, 6 runs (12 atoms, 60 k-points): from 9 s (bands at 42 k-points) to 36 s (bands at 320 k-points) on 16 vCPUs (Intel Xeon), summing to 2.2 min.", "r²SCAN+rVV10 single point with band energies (12 atoms, 60 k-points, bands at 2 k-points): 19 s on 4 vCPUs (Intel Xeon).", "BoltzTraP2, band interpolation and Boltzmann transport (12 atoms, 4 bands, 705 irreducible k-points): 14 s on 4 vCPUs (AMD EPYC).", "Together these used 38 vCPU-minutes."]}}